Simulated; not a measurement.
{"formula": "Mg2PdAg", "space_group": "P4/mmm", "property": "relaxed structure and formation energy", "method": {"name": "r²SCAN", "program": "dft", "known_error": "On alloys and other crystals with few anions or none in our tests, it missed measured formation enthalpies by 0.05 eV per atom and volumes by 1.5% on average. Its competing phases and elements may have used any of our builds. Put on one zero, their energies agreed within 0.13 meV per atom in nine of ten, but about one magnetic run in fifty ended in another state."}, "notes": ["A learned potential took the relaxation's first steps, and DFT finished it. No distortion of lower symmetry was looked for, except any that an order of spins or orbitals brings, so the crystal may be unstable against one.", "The hull is built from a list of measured and predicted phases of these elements, in the same method. Most of those were relaxed by a learned potential and then loosely by DFT, which in a few left the potential's cell as it was.", "In our tests the cohesive energies of 22 transition metals missed by 0.4 eV per atom on average, and a compound carries its elements' errors in proportion.", "The states at the Fermi level are averaged over about 0.1 eV.", "The formation energy is relative to hcp Mg, fcc Pd (ferromagnetic in r²SCAN, unlike the real metal; the moments lower that metal by about 10 meV per Pd atom) and fcc Ag.", "The relaxed crystal is itself among the listed phases, one from the Materials Project."], "structure": {"cell": {"a": 3.197, "c": 6.61}, "sites": [["Mg", "2g", 0, 0, 0.2333], ["Pd", "1c", 0.5, 0.5, 0], ["Ag", "1d", 0.5, 0.5, 0.5]], "relaxed_in": "r²SCAN", "before_relaxation": {"source": "a calculated one from the Materials Project", "space_group": "P4/mmm", "cell": {"a": 3.193, "c": 6.61}, "sites": [["Mg", "2g", 0, 0, 0.2355], ["Pd", "1c", 0.5, 0.5, 0], ["Ag", "1d", 0.5, 0.5, 0.5]]}}, "values": {"formation_energy_eV_per_atom": -0.465, "energy_above_hull_meV_per_atom": 0, "cohesive_energy_eV_per_atom": 3.06, "band_gap_eV": 0.0, "states_at_fermi_level_per_eV_per_atom": 0.32, "unenhanced_sommerfeld_coefficient_mJ_per_K2_per_mol_of_atoms": 0.76, "density_g_per_cm3": 6.46, "volume_Å3_per_atom": 16.89, "magnetic_order": "none", "dimensions_of_bonding": 3, "is_polar": false, "nearest_neighbours_Å": {"Mg–Pd": 2.74, "Mg–Ag": 2.87}, "neighbours": {"Mg": "4 Pd at 2.74 Å, 4 Ag at 2.87 Å and 5 Mg (1 at 3.08 and 4 at 3.20 Å)", "Pd": "8 Mg at 2.74 Å, 4 Pd at 3.20 Å and 2 Ag at 3.30 Å", "Ag": "8 Mg at 2.87 Å, 4 Ag at 3.20 Å and 2 Pd at 3.30 Å"}, "lowest_mixture_of_other_formulas": [{"formula": "Mg3PdAg2", "space_group": "P4/mmm", "share_of_atoms": 0.643, "formation_energy_eV_per_atom": -0.381, "structure_is_from": "Alexandria"}, {"formula": "Mg5Pd4Ag", "space_group": "P4/mmm", "share_of_atoms": 0.357, "formation_energy_eV_per_atom": -0.617, "structure_is_from": "Alexandria"}], "energy_above_that_mixture_meV_per_atom": 0}, "notes_on_the_results": {"notes": ["Another structure of this formula, one from the Materials Project in space group Fm-3m, lies 6 meV per atom above the crystal.", "No lower state came from starting with parallel or opposed spins."]}, "run_times": {"relaxation_and_ground_state": ["r²SCAN single point, 10 runs: from 3 s (4 atoms, 512 k-points, light settings) to 29 s (8 atoms, 256 k-points, spin-polarised, light settings) on 4 vCPUs, summing to 90 s.", "r²SCAN relaxation (4 atoms, 512 k-points, 6 steps): 7 s on 4 vCPUs (AMD EPYC 9R45).", "r²SCAN relaxation (4 atoms, 3,150 k-points, 5 steps): 6 s on 16 vCPUs (AMD EPYC).", "r²SCAN single point with band energies (4 atoms, 648 k-points, bands at 288 k-points): 5 s on 4 vCPUs (AMD EPYC 9R45).", "Together these used 8.4 vCPU-minutes."]}}